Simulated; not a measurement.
{"formula": "ZnGa2S4", "space_group": "I-42m", "property": "orbital make-up of the electronic states", "method": {"name": "r²SCAN, with Löwdin's projections of the states", "program": "our DFT code", "known_error": "In our tests on 61 crystals, our DFT code and VASP agreed within 0.05 eV on a centre and 1 point on a share nine times in ten, but another choice of orbitals often changes a share by 10 to 60% of itself, and typically moves a centre by 0.1 eV, or by 0.3 for an early metal's d and 0.7 for a metal's p."}, "notes": ["Our DFT code projects the states on free atoms' orbitals, made orthogonal by Löwdin's method, and our own script averages over energy, so counts and shares are approximate.", "A shell's centre is the mean energy of the middle 80% of its filled states, over all its element's atoms, and its marks are the means around their 10% and 90% points. Its count includes its share of the bonds, so a formally empty shell has one too.", "In our tests against measurement (in arXiv:1505.05245 and arXiv:2007.11150), r²SCAN put the d states of Zn and Cd 1.6 to 3.2 eV too high.", "Energies are from the valence-band top, and states are counted down to −17 eV. A shell may have gaps between its marks, so its centre is a mean and needn't be a level. Weight in a distant band can pull a mark far out, and the centre too.", "The shares of the highest filled and the lowest empty state are means over any states that are degenerate with them. Those within 0.3 eV can differ, since a flatter band nearby can outweigh that state.", "The rest of the states lies in shells that aren't named, such as most elements' outer s, or in no orbital, as between the atoms. Most metals' empty p shells aren't projected on, so their neighbours' counts and shares take in part of that weight.", "The remaining notes are on the crystal's structure and ground state.", "The gap in r²SCAN is typically 20 to 30% too narrow, by our tests."], "caution": "The crystal's structure or ground state is in some doubt; see the notes after the results.", "structure": {"cell": {"a": 5.192, "c": 10.801}, "sites": [["Zn", "2a", 0, 0, 0], ["Ga", "4d", 0, 0.5, 0.25], ["S", "8i", 0.2392, 0.2392, 0.377]], "relaxed_in": "r²SCAN", "starting_structure": "a calculated one from the Alexandria database"}, "values": {"filled_shells": {"Zn 3d": {"electrons_per_atom": 10.0, "centre_eV": -6.12, "lower_mark_eV": -6.5, "upper_mark_eV": -5.2}, "Ga 4s": {"electrons_per_atom": 1.0, "centre_eV": -7.53, "lower_mark_eV": -13.3, "upper_mark_eV": -4.3}, "Ga 4p": {"electrons_per_atom": 1.7, "centre_eV": null, "lower_mark_eV": null, "upper_mark_eV": -1.9}, "S 3p": {"electrons_per_atom": 4.7, "centre_eV": -2.46, "lower_mark_eV": -5.7, "upper_mark_eV": -0.6}}, "shares_within_0.3_eV_of_the_valence_band_top_percent": {"S 3p": 94, "Zn 3d": 2, "Ga 4p": 1, "the rest": 3}, "shares_within_0.3_eV_of_the_conduction_band_bottom_percent": {"Ga 4s": 43, "S 3p": 24, "Ga 4p": 2, "the rest": 30}, "shares_of_the_highest_filled_state_percent": {"S 3p": 95, "Zn 3d": 3, "the rest": 2}, "shares_of_the_lowest_empty_state_percent": {"Ga 4s": 46, "S 3p": 21, "the rest": 33}}, "ground_state": {"method": "r²SCAN", "program": "our DFT code", "energy_above_hull_meV_per_atom": 9, "magnetic_order": "none"}, "notes_on_the_results": {"notes": ["Part of Ga 4p lies far down, among the s bands, which pull its lower mark down to −12.8 eV, and can pull its centre too, which comes out at −6.10 eV, so neither is given as a value.", "The remaining notes are on the crystal's structure and ground state.", "The crystal lies 9 meV per atom above another structure of this formula, one from the Materials Project in space group I-4."]}, "run_times": {"this_property": ["Our DFT code, r²SCAN single point with density of states (7 atoms, 6×6×6 k-mesh, 12×12×12 k-mesh for the density of states): 11 s on 16 vCPUs (AMD EPYC)."]}}